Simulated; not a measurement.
{"formula": "HgNi2TeO6", "space_group": "R3", "property": "band gap", "method": {"name": "HSE06, without phonons or spin–orbit coupling, but for the values that name the coupling", "program": "dft", "known_error": "In our tests on 44 magnetic insulators of 3d metals, HSE06 missed the measured gap, mostly an edge of absorption, by 0.7 eV on average, and was usually too wide."}, "notes": ["The least direct gap is taken within one spin.", "That is with the moments along c, and is only an estimate, since a magnet's band edges may be other states in the two methods.", "Coordinates of k are in the reciprocal axes of the conventional cell.", "The remaining notes are on the crystal's structure and ground state.", "r²SCAN+U can choose the wrong magnetic order, or give one to a crystal that really has none."], "values": {"band_gap_eV": 2.19, "gap_type": "indirect", "valence_top_at": "zone-boundary point k = (0, 0, 1.5)", "conduction_bottom_at": "Γ", "least_direct_gap_eV": 2.39, "least_direct_gap_at": "Γ", "band_gap_with_spin_orbit_eV": 2.14, "sizes_of_the_largest_moments_within_atomic_spheres_μB": {"Ni": 1.72}}, "structure": {"cell": {"a": 5.296, "c": 14.253}, "sites": [["Hg", "3a", 0, 0, 0], ["Ni", "3a", 0, 0, 0.2215], ["Ni", "3a", 0, 0, 0.7378], ["Te", "3a", 0, 0, 0.5361], ["O", "9b", 0.0145, 0.3423, 0.1397], ["O", "9b", 0.082, 0.7176, 0.2944]], "relaxed_in": "r²SCAN+U (U = 2.4 eV on Ni)", "starting_structure": "a calculated one from the Alexandria database"}, "ground_state": {"method": "r²SCAN+U", "program": "dft", "energy_above_hull_meV_per_atom": 32, "band_gap_eV": 1.23, "band_gap_with_spin_orbit_eV": 1.18, "magnetic_order": "ferrimagnetic"}, "notes_on_the_results": {"notes": ["Both edges belong to the spin of the positive moments.", "The gap with spin–orbit coupling is HSE06's, less the 0.05 eV that the coupling takes from the gap in r²SCAN+U on this structure.", "The remaining notes are on the crystal's structure and ground state.", "Its opposed Ni moments are equal, as in an antiferromagnet, and it counts as ferrimagnetic only because no symmetry relates their sites."]}, "run_times": {"this_property": ["HSE06 single point (10 atoms, 4×4×4 k-mesh, spin-polarised): 25 s on 16 vCPUs (Intel Xeon)."]}}